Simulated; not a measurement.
{"formula": "K2CO3", "space_group": "C2/c", "property": "band gap", "method": {"name": "HSE06, without phonons or spin–orbit coupling, but for the values that name the coupling", "program": "dft"}, "structure": {"cell": {"a": 5.592, "b": 10.033, "c": 6.752, "beta": 100.83}, "sites": [["K", "4a", 0, 0, 0], ["K", "4e", 0, 0.3344, 0.25], ["C", "4e", 0, 0.6681, 0.25], ["O", "4e", 0, 0.7969, 0.25], ["O", "8f", 0.1719, 0.3959, 0.6872]], "relaxed_in": "r²SCAN", "starting_structure": "a calculated one from the Materials Project"}, "values": {"band_gap_eV": 5.79, "gap_type": "direct", "valence_top_at": "Γ", "conduction_bottom_at": "Γ", "least_direct_gap_eV": 5.79, "band_gap_with_spin_orbit_eV": 5.79}, "ground_state": {"method": "r²SCAN", "program": "dft", "energy_above_hull_meV_per_atom": 0, "band_gap_eV": 4.61, "magnetic_order": "none"}, "notes_on_the_results": {"notes": ["Spin–orbit coupling doesn't change the gap in r²SCAN on this structure, and so is taken not to change HSE06's."], "on_the_method": {"known_error": "In our tests on crystals other than halides to which it gave 4 to 6 eV, HSE06 missed 14 measured band gaps by 0.4 eV on average, nearly always too narrow, and 28 edges of absorption by as much, either way."}}, "run_times": {"this_property": ["HSE06 single point with band energies (12 atoms, 30 k-points, bands at 5 k-points): 14 s on 16 vCPUs (AMD EPYC).", "r²SCAN+SOC single point with band energies (12 atoms, 48 k-points, with a search for the band edges over many further k-points): 9 s on 16 vCPUs (AMD EPYC).", "Together these used 6.1 vCPU-minutes.", "Of these, the runs added for a study of the band edges with spin–orbit coupling (methods run: r²SCAN+SOC) used 2.4 vCPU-minutes.", "A calculation may also rest on runs that weren't added for it."]}}